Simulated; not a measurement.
{"formula": "Mn3O4F2", "space_group": "P1", "property": "refractive index and optical absorption", "method": {"name": "r²SCAN+U by independent particles, moved to HSE06's gap, without excitons, local fields, phonons or spin–orbit coupling", "program": "dft", "known_error": "We have no test on magnets, and in our tests on 54 other crystals with direct gaps over 1.2 eV, it missed the refractive index measured below the gap by 3% on average."}, "notes": ["HSE06 can hold up moments and open a false gap in a compound that is really a metal, as many with one d electron or a mixed valence are.", "The onsets share the error of HSE06's gap. In our tests on 44 magnetic insulators of 3d metals, HSE06 missed the measured gap, mostly an edge of absorption, by 0.7 eV on average, and was usually too wide.", "Coordinates of k are in the reciprocal axes of the conventional cell.", "The remaining notes are on the crystal's structure and ground state.", "In our tests on oxides, the gap in r²SCAN with a U missed measured ones by 0.5 eV on average, and was about as often too wide as too narrow.", "r²SCAN+U can choose the wrong magnetic order, or give one to a crystal that really has none."], "caution": "Some of these results are doubtful; see the notes after them.", "structure": {"cell": {"a": 4.628, "b": 5.406, "c": 7.619, "alpha": 84.32, "beta": 85.11, "gamma": 85.68}, "sites": [["Mn", "1a", 0, 0, 0], ["Mn", "1a", -0.0014, 0.3247, 0.6641], ["Mn", "1a", 0.4625, 0.4749, 0.9859], ["Mn", "1a", 0.4697, 0.1471, 0.3174], ["Mn", "1a", 0.486, 0.8085, 0.669], ["Mn", "1a", 0.9797, 0.6483, 0.3262], ["O", "1a", 0.1756, 0.0162, 0.7672], ["O", "1a", 0.1749, 0.3467, 0.4236], ["O", "1a", 0.1823, 0.6936, 0.0945], ["O", "1a", 0.2768, 0.195, 0.0843], ["O", "1a", 0.3126, 0.5234, 0.7751], ["O", "1a", 0.7862, 0.2805, 0.8958], ["O", "1a", 0.7901, 0.9552, 0.2262], ["O", "1a", 0.7947, 0.6146, 0.5602], ["F", "1a", 0.2961, 0.8528, 0.4244], ["F", "1a", 0.6624, 0.1051, 0.5593], ["F", "1a", 0.6523, 0.4453, 0.2127], ["F", "1a", 0.6932, 0.772, 0.9167]], "relaxed_in": "r²SCAN+U (U = 1.7 eV on Mn)", "starting_structure": "a calculated one from the Materials Project"}, "values": {"refractive_index_at_long_wavelengths": 2.46, "electronic_permittivity": 6.06, "refractive_index_at_589_nm": 2.7, "refractive_index_at_589_nm_by_polarisation": {"at 37° from c": 2.62, "at 22° from a": 2.64, "at 48° from b": 2.85}, "birefringence_at_long_wavelengths": 0.159, "birefringence_at_589_nm": 0.231, "abbe_number": null, "onset_of_direct_absorption_at_1_per_μm_eV": 1.71, "onset_above_band_gap_eV": 0.29, "onset_of_direct_absorption_at_10_per_μm_eV": 1.83, "direct_absorption_at_589_nm_per_μm": 12, "efficiency_of_an_ideal_solar_cell_0.5_μm_thick_by_direct_absorption_percent": 22.7}, "ground_state": {"method": "r²SCAN+U", "program": "dft", "energy_above_hull_meV_per_atom": 42, "magnetic_order": "ferrimagnetic", "kind_of_order_is_decided_in_this_method": false}, "notes_on_the_results": {"notes": ["Every transition is moved up by 0.98 eV, which makes the least direct gap 1.71 eV, as in HSE06. The band gap in HSE06 is 1.42 eV, and without phonons nothing is absorbed between the two.", "The transition across r²SCAN+U's least direct gap, at a point near k = (0.01, 0.18, −0.44), is weak: its Kane energy 2|p|²/m is 0.13 eV, as a mean over polarisations. No transition at that point up to 3.0 eV higher has a mean Kane energy of 1 eV.", "The polarisations' onsets lie close together: their spread, from where one reaches 1 per μm to where all do, is 0.04 eV.", "Up to 9 eV, the mean ε₂, smoothed by 0.1 eV, has peaks of 3.5 at 1.9 eV and 6.6 at 5.7 eV.", "Light of 589 nm lies above the direct gap, so the index there is the real part of a complex one, which we haven't tested and which can change fast with the wavelength. The mean index doesn't rise from 656 nm to 486, where it is 2.91 and 2.49, so it has no Abbe number.", "Sunlight (AM1.5G) offers 32.1 mA/cm² above the band gap of 1.42 eV, of which a film 500 nm thick on a mirror, with no reflection at its front, absorbs 22.2 by direct transitions. With only the radiative loss of a perfect absorber with that gap, a film's efficiency would be 22.7%. That is as uncertain as the absorption near the edge.", "The shift exceeds the gap that it corrects, so the strength of the absorption near the edge is uncertain. Where that absorption is strong, the index is uncertain too, even at long wavelengths. In a magnet one shift for all transitions is crude, and those within an ion's own shell, which colour many such crystals, are missing.", "The remaining notes are on the crystal's structure and ground state.", "Another structure of this formula, one from the Materials Project in space group P-1, lies 6 meV per atom below the crystal.", "The magnetic order is undecided, since the lowest states are too close to rank with confidence."]}, "run_times": {"this_property": ["HSE06 single point with band energies (18 atoms, 40 k-points, bands at 6 k-points, spin-polarised): 86 s on 16 vCPUs (Intel Xeon).", "r²SCAN+U single point with independent-particle optics (18 atoms, 216 k-points, 108-point k-mesh for the optics, 166 bands, k·p interpolation between the k-points, spin-polarised): 2.6 min on 16 vCPUs (Intel Xeon).", "r²SCAN+U single point with independent-particle optics (18 atoms, 216 k-points, 1 k-point for the optics, 53 empty bands, spin-polarised): 4.2 min on 16 vCPUs (Intel Xeon).", "Together these used 2.2 vCPU-hours."]}}